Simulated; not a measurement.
{"material": "amorphous Zr₀.₆La₀.₄O₁.₈ on 4H-SiC", "family": "amorphous insulators on GaN and silicon carbide", "design": {"channel": "4H-SiC", "host": "Zr", "guest": "La", "share": 0.4, "nitrogen": 0}, "what": "one periodic stack of amorphous Zr₀.₆La₀.₄O₁.₈ and 4H-SiC(0001), with two interfaces", "formula": "La12Zr18C120H24O66Si120", "method": "Quenched from the melt with the learned potential PET-MAD, and partly relaxed in r²SCAN with the channel's inner planes held. The barriers use this stack's line-up, HSE06 edges for the channel, and dielectric-dependent PBE0 edges for the vibrating glass. The channel is two mirrored halves, whose backs are capped with hydrogen and face each other across a gap.", "check_against_measurements": {"summary": "Barriers for holes were compared with 18 photoemission values from three groups, mostly of simple oxides on GaN. A change of insulator within one group's values was 0.63 eV off, against 1.03 eV for predicting no change, but among the metal oxides alone it was hardly better than predicting no change. Barriers for electrons failed the same check (1.6 eV off, no better than no change), and oxynitrides, the interface's own dipole and the other properties are unchecked.", "properties": {"barrier for holes": {"bar": "missed, with an error in a change of 0.63 eV, where 0.5 was allowed and predicting no change gives 1.03", "least_change_taken_as_resolved": "0.65 eV"}}, "failed": {"barrier for electrons": "an error in a change of 1.63 eV, against a bar of 0.50 and 1.60 for predicting no change"}}, "known_limit": "Against 12 measured cases on GaN and SiC, ten of this method's conduction edges were within about 0.8 eV, as often high as low. MgO's was about 3 eV too low, and that of an oxide of Al and Ti 1.5 eV too high. So a change in the barrier for electrons between insulators was no better than predicting none.", "caveats": ["By our own rule, a cell is partly crystallised if its cations' strongest Bragg peak is over half a perfect crystal's. Glassy ones have 0.15 to 0.4 of it, and some lie between.", "The hybrid's gaps of these glasses can miss those of real films by about 2 eV either way. Silica's is 9.9 eV against a measured 8.9 (Afanas'ev and Stesmans, 2000), and MgO's barriers on GaN are 2.3 eV for holes and 0.1 for electrons, against a measured 1.2 and 2.8 (Supardan and colleagues, 2019)."], "quench_ps": 13.8, "partly_crystallised": false, "strongest_bragg_peak_of_the_cations": 0.37, "barriers_ev": {"electrons": 0.231, "holes": 2.164}, "r2scan_gap_at_one_k_point_ev": 2.57, "largest_force_left_ev_angstrom": 0.103, "structure_from_learned_potential": {"lattice_angstrom": [[9.228, 5.328, 0.0], [-9.228, 5.328, 0.0], [0.0, 0.0, 43.232]], "sites_fractional": [["Si", 0.0042, 0.4994, 0.6328], ["Si", 0.1712, 0.831, 0.6328], ["Si", 0.9988, 0.0007, 0.6332], ["Si", 0.1654, 0.3338, 0.6335], ["Si", 0.3336, 0.6665, 0.6335], ["Si", 0.322, 0.1587, 0.6332], ["Si", 0.4968, 0.498, 0.6363], ["Si", 0.6633, 0.8429, 0.6349], ["Si", 0.5019, 0.011, 0.6345], ["Si", 0.6728, 0.339, 0.6361], ["Si", 0.841, 0.6688, 0.6351], ["Si", 0.8348, 0.1702, 0.6346], ["C", 0.1689, 0.6659, 0.6184], ["C", 0.3329, 0.0003, 0.6186], ["C", 0.1631, 0.1674, 0.6186], ["C", 0.3346, 0.5001, 0.6198], ["C", 0.4974, 0.8382, 0.6199], ["C", 0.4979, 0.331, 0.6222], ["C", 0.6674, 0.6694, 0.623], ["C", 0.8324, 0.0017, 0.6197], ["C", 0.6698, 0.1725, 0.62], ["C", 0.8359, 0.5023, 0.6197], ["C", 0.0036, 0.835, 0.6198], ["C", 0.0005, 0.3326, 0.6186], ["Si", 0.1672, 0.6666, 0.5752], ["Si", 0.3334, 0.9999, 0.5753], ["Si", 0.1658, 0.1668, 0.5752], ["Si", 0.3337, 0.4999, 0.5758], ["Si", 0.4995, 0.8345, 0.5759], ["Si", 0.4997, 0.333, 0.5767], ["Si", 0.6667, 0.6671, 0.5769], ["Si", 0.833, 0.0003, 0.5758], ["Si", 0.6674, 0.168, 0.5761], ["Si", 0.8334, 0.5001, 0.5759], ["Si", 0.0004, 0.8333, 0.5757], ["Si", 0.9998, 0.3328, 0.5754], ["C", 0.1667, 0.5, 0.5612], ["C", 0.3333, 0.8333, 0.5612], ["C", 0.1667, 1.0, 0.5612], ["C", 0.3333, 0.3333, 0.5612], ["C", 0.5, 0.6667, 0.5612], ["C", 0.5, 0.1667, 0.5612], ["C", 0.6667, 0.5, 0.5612], ["C", 0.8333, 0.8333, 0.5612], ["C", 0.6667, 1.0, 0.5612], ["C", 0.8333, 0.3333, 0.5612], ["C", 0.0, 0.6667, 0.5612], ["C", 0.0, 0.1667, 0.5612], ["Si", 0.1667, 0.5, 0.5174], ["Si", 0.3333, 0.8333, 0.5174], ["Si", 0.1667, 1.0, 0.5174], ["Si", 0.3333, 0.3333, 0.5174], ["Si", 0.5, 0.6667, 0.5174], ["Si", 0.5, 0.1667, 0.5174], ["Si", 0.6667, 0.5, 0.5174], ["Si", 0.8333, 0.8333, 0.5174], ["Si", 0.6667, 1.0, 0.5174], ["Si", 0.8333, 0.3333, 0.5174], ["Si", 0.0, 0.6667, 0.5174], ["Si", 0.0, 0.1667, 0.5174], ["C", 0.1667, 0.6667, 0.5028], ["C", 0.3333, 0.0, 0.5028], ["C", 0.1667, 0.1667, 0.5028], ["C", 0.3333, 0.5, 0.5028], ["C", 0.5, 0.8333, 0.5028], ["C", 0.5, 0.3333, 0.5028], ["C", 0.6667, 0.6667, 0.5028], ["C", 0.8333, 0.0, 0.5028], ["C", 0.6667, 0.1667, 0.5028], ["C", 0.8333, 0.5, 0.5028], ["C", 0.0, 0.8333, 0.5028], ["C", 0.0, 0.3333, 0.5028], ["Si", 0.1667, 0.6667, 0.4591], ["Si", 0.3333, 0.0, 0.4591], ["Si", 0.1667, 0.1667, 0.4591], ["Si", 0.3333, 0.5, 0.4591], ["Si", 0.5, 0.8333, 0.4591], ["Si", 0.5, 0.3333, 0.4591], ["Si", 0.6667, 0.6667, 0.4591], ["Si", 0.8333, 0.0, 0.4591], ["Si", 0.6667, 0.1667, 0.4591], ["Si", 0.8333, 0.5, 0.4591], ["Si", 0.0, 0.8333, 0.4591], ["Si", 0.0, 0.3333, 0.4591], ["C", 1.0, 0.5, 0.4447], ["C", 0.1667, 0.8333, 0.4447], ["C", 0.0, 0.0, 0.4447], ["C", 0.1667, 0.3333, 0.4447], ["C", 0.3333, 0.6667, 0.4447], ["C", 0.3333, 0.1667, 0.4447], ["C", 0.5, 0.5, 0.4447], ["C", 0.6667, 0.8333, 0.4447], ["C", 0.5, 1.0, 0.4447], ["C", 0.6667, 0.3333, 0.4447], ["C", 0.8333, 0.6667, 0.4447], ["C", 0.8333, 0.1667, 0.4447], ["Si", 1.0, 0.5, 0.4009], ["Si", 0.1667, 0.8333, 0.4009], ["Si", 0.0, 0.0, 0.4009], ["Si", 0.1667, 0.3333, 0.4009], ["Si", 0.3333, 0.6667, 0.4009], ["Si", 0.3333, 0.1667, 0.4009], ["Si", 0.5, 0.5, 0.4009], ["Si", 0.6667, 0.8333, 0.4009], ["Si", 0.5, 1.0, 0.4009], ["Si", 0.6667, 0.3333, 0.4009], ["Si", 0.8333, 0.6667, 0.4009], ["Si", 0.8333, 0.1667, 0.4009], ["C", 0.1667, 0.6667, 0.3863], ["C", 0.3333, 0.0, 0.3863], ["C", 0.1667, 0.1667, 0.3863], ["C", 0.3333, 0.5, 0.3863], ["C", 0.5, 0.8333, 0.3863], ["C", 0.5, 0.3333, 0.3863], ["C", 0.6667, 0.6667, 0.3863], ["C", 0.8333, 0.0, 0.3863], ["C", 0.6667, 0.1667, 0.3863], ["C", 0.8333, 0.5, 0.3863], ["C", 0.0, 0.8333, 0.3863], ["C", 0.0, 0.3333, 0.3863], ["H", 0.1667, 0.6667, 0.3616], ["H", 0.3333, 0.0, 0.3616], ["H", 0.1667, 0.1667, 0.3616], ["H", 0.3333, 0.5, 0.3616], ["H", 0.5, 0.8333, 0.3616], ["H", 0.5, 0.3333, 0.3616], ["H", 0.6667, 0.6667, 0.3616], ["H", 0.8333, 0.0, 0.3616], ["H", 0.6667, 0.1667, 0.3616], ["H", 0.8333, 0.5, 0.3616], ["H", 0.0, 0.8333, 0.3616], ["H", 0.0, 0.3333, 0.3616], ["Si", 0.9995, 0.4995, 0.9989], ["Si", 0.1666, 0.8346, 0.9987], ["Si", 0.9987, 0.0007, 0.0015], ["Si", 0.1676, 0.3348, 0.0001], ["Si", 0.3353, 0.6715, 0.9981], ["Si", 0.3328, 0.1696, 0.0018], ["Si", 0.5037, 0.503, 1.0], ["Si", 0.6698, 0.8359, 0.0017], ["Si", 0.5004, 0.0053, 0.0001], ["Si", 0.6648, 0.3335, 0.0001], ["Si", 0.8332, 0.6652, 0.0004], ["Si", 0.8326, 0.1668, 0.0013], ["C", 0.1669, 0.6676, 0.0128], ["C", 0.3317, 0.0001, 0.0143], ["C", 0.1658, 0.1685, 0.0151], ["C", 0.3347, 0.5041, 0.0134], ["C", 0.5, 0.836, 0.014], ["C", 0.5005, 0.3352, 0.0152], ["C", 0.6695, 0.6687, 0.0149], ["C", 0.834, 0.0019, 0.0158], ["C", 0.6662, 0.1683, 0.0148], ["C", 0.8339, 0.4996, 0.0142], ["C", 0.0006, 0.8327, 0.0144], ["C", 0.001, 0.3355, 0.0145], ["Si", 0.1668, 0.6667, 0.0575], ["Si", 0.3328, 0.9996, 0.0582], ["Si", 0.1664, 0.1672, 0.0586], ["Si", 0.3335, 0.5011, 0.0577], ["Si", 0.4995, 0.8335, 0.058], ["Si", 0.5003, 0.3338, 0.0585], ["Si", 0.6673, 0.6669, 0.0584], ["Si", 0.8334, 0.0003, 0.0589], ["Si", 0.6663, 0.1669, 0.0584], ["Si", 0.8336, 0.4998, 0.0581], ["Si", 0.0003, 0.8329, 0.0582], ["Si", 0.0003, 0.3341, 0.0582], ["C", 0.1667, 0.5, 0.0727], ["C", 0.3333, 0.8333, 0.0727], ["C", 0.1667, 1.0, 0.0727], ["C", 0.3333, 0.3333, 0.0727], ["C", 0.5, 0.6667, 0.0727], ["C", 0.5, 0.1667, 0.0727], ["C", 0.6667, 0.5, 0.0727], ["C", 0.8333, 0.8333, 0.0727], ["C", 0.6667, 1.0, 0.0727], ["C", 0.8333, 0.3333, 0.0727], ["C", 0.0, 0.6667, 0.0727], ["C", 0.0, 0.1667, 0.0727], ["Si", 0.1667, 0.5, 0.1165], ["Si", 0.3333, 0.8333, 0.1165], ["Si", 0.1667, 1.0, 0.1165], ["Si", 0.3333, 0.3333, 0.1165], ["Si", 0.5, 0.6667, 0.1165], ["Si", 0.5, 0.1667, 0.1165], ["Si", 0.6667, 0.5, 0.1165], ["Si", 0.8333, 0.8333, 0.1165], ["Si", 0.6667, 1.0, 0.1165], ["Si", 0.8333, 0.3333, 0.1165], ["Si", 0.0, 0.6667, 0.1165], ["Si", 0.0, 0.1667, 0.1165], ["C", 0.1667, 0.6667, 0.1311], ["C", 0.3333, 0.0, 0.1311], ["C", 0.1667, 0.1667, 0.1311], ["C", 0.3333, 0.5, 0.1311], ["C", 0.5, 0.8333, 0.1311], ["C", 0.5, 0.3333, 0.1311], ["C", 0.6667, 0.6667, 0.1311], ["C", 0.8333, 0.0, 0.1311], ["C", 0.6667, 0.1667, 0.1311], ["C", 0.8333, 0.5, 0.1311], ["C", 0.0, 0.8333, 0.1311], ["C", 0.0, 0.3333, 0.1311], ["Si", 0.1667, 0.6667, 0.1747], ["Si", 0.3333, 0.0, 0.1747], ["Si", 0.1667, 0.1667, 0.1747], ["Si", 0.3333, 0.5, 0.1747], ["Si", 0.5, 0.8333, 0.1747], ["Si", 0.5, 0.3333, 0.1747], ["Si", 0.6667, 0.6667, 0.1747], ["Si", 0.8333, 0.0, 0.1747], ["Si", 0.6667, 0.1667, 0.1747], ["Si", 0.8333, 0.5, 0.1747], ["Si", 0.0, 0.8333, 0.1747], ["Si", 0.0, 0.3333, 0.1747], ["C", 1.0, 0.5, 0.1892], ["C", 0.1667, 0.8333, 0.1892], ["C", 0.0, 0.0, 0.1892], ["C", 0.1667, 0.3333, 0.1892], ["C", 0.3333, 0.6667, 0.1892], ["C", 0.3333, 0.1667, 0.1892], ["C", 0.5, 0.5, 0.1892], ["C", 0.6667, 0.8333, 0.1892], ["C", 0.5, 1.0, 0.1892], ["C", 0.6667, 0.3333, 0.1892], ["C", 0.8333, 0.6667, 0.1892], ["C", 0.8333, 0.1667, 0.1892], ["Si", 1.0, 0.5, 0.233], ["Si", 0.1667, 0.8333, 0.233], ["Si", 0.0, 0.0, 0.233], ["Si", 0.1667, 0.3333, 0.233], ["Si", 0.3333, 0.6667, 0.233], ["Si", 0.3333, 0.1667, 0.233], ["Si", 0.5, 0.5, 0.233], ["Si", 0.6667, 0.8333, 0.233], ["Si", 0.5, 1.0, 0.233], ["Si", 0.6667, 0.3333, 0.233], ["Si", 0.8333, 0.6667, 0.233], ["Si", 0.8333, 0.1667, 0.233], ["C", 0.1667, 0.6667, 0.2475], ["C", 0.3333, 0.0, 0.2475], ["C", 0.1667, 0.1667, 0.2475], ["C", 0.3333, 0.5, 0.2475], ["C", 0.5, 0.8333, 0.2475], ["C", 0.5, 0.3333, 0.2475], ["C", 0.6667, 0.6667, 0.2475], ["C", 0.8333, 0.0, 0.2475], ["C", 0.6667, 0.1667, 0.2475], ["C", 0.8333, 0.5, 0.2475], ["C", 0.0, 0.8333, 0.2475], ["C", 0.0, 0.3333, 0.2475], ["H", 0.1667, 0.6667, 0.2723], ["H", 0.3333, 0.0, 0.2723], ["H", 0.1667, 0.1667, 0.2723], ["H", 0.3333, 0.5, 0.2723], ["H", 0.5, 0.8333, 0.2723], ["H", 0.5, 0.3333, 0.2723], ["H", 0.6667, 0.6667, 0.2723], ["H", 0.8333, 0.0, 0.2723], ["H", 0.6667, 0.1667, 0.2723], ["H", 0.8333, 0.5, 0.2723], ["H", 0.0, 0.8333, 0.2723], ["H", 0.0, 0.3333, 0.2723], ["Zr", 0.3631, 0.0871, 0.9274], ["O", 0.0591, 0.0473, 0.7872], ["O", 0.2659, 0.316, 0.7301], ["O", 0.4195, 0.2562, 0.9022], ["Zr", 0.1966, 0.5086, 0.8525], ["O", 0.7931, 0.8279, 0.7942], ["Zr", 0.5491, 0.874, 0.9351], ["O", 0.5129, 0.4823, 0.7917], ["O", 0.6648, 0.3377, 0.9623], ["Zr", 0.4331, 0.9088, 0.8627], ["O", 0.5708, 0.1256, 0.8672], ["O", 0.501, 0.0351, 0.672], ["O", 0.8585, 0.6729, 0.6734], ["O", 0.3799, 0.1836, 0.8031], ["O", 0.1619, 0.8327, 0.9597], ["O", 0.849, 0.0052, 0.8502], ["Zr", 0.7868, 0.1664, 0.8709], ["La", 0.5265, 0.0704, 0.7854], ["O", 0.1559, 0.5242, 0.7292], ["La", 0.1667, 0.6669, 0.7757], ["O", 0.7025, 0.4885, 0.8933], ["O", 0.6668, 0.9795, 0.8976], ["O", 0.8925, 0.476, 0.7691], ["O", 0.9927, 0.2625, 0.7855], ["La", 0.2513, 0.3153, 0.784], ["O", 0.7583, 0.6343, 0.7483], ["O", 0.3385, 0.9286, 0.8253], ["O", 0.0451, 0.5669, 0.8261], ["Zr", 0.8598, 0.0495, 0.8006], ["Zr", 0.1906, 0.6814, 0.9218], ["O", 0.7298, 0.4155, 0.8205], ["O", 0.8346, 0.3207, 0.9073], ["O", 0.5132, 0.5085, 0.9631], ["O", 0.1595, 0.485, 0.9102], ["O", 0.1853, 0.1686, 0.8442], ["O", 0.3707, 0.8972, 0.9112], ["Zr", 0.192, 0.0041, 0.8174], ["La", 0.6916, 0.7109, 0.7006], ["O", 0.843, 0.1748, 0.6723], ["Zr", 0.9418, 0.8283, 0.7644], ["O", 0.5165, 0.7057, 0.906], ["La", 0.471, 0.2546, 0.7035], ["Zr", 0.679, 0.4583, 0.7769], ["O", 0.9955, 0.6632, 0.9109], ["O", 0.839, 0.6591, 0.9617], ["O", 0.7008, 0.9961, 0.7707], ["Zr", 0.6722, 0.7947, 0.8718], ["O", 0.8378, 0.1692, 0.9639], ["Zr", 0.9033, 0.3712, 0.8082], ["La", 0.9001, 0.6465, 0.8557], ["O", 0.3444, 0.4563, 0.8656], ["Zr", 0.2986, 0.4955, 0.7051], ["O", 0.1638, 0.3332, 0.962], ["La", 0.3731, 0.4488, 0.922], ["La", 0.9133, 0.5204, 0.7092], ["Zr", 0.7955, 0.471, 0.9295], ["O", 0.672, 0.8443, 0.9641], ["La", 0.985, 0.1682, 0.7069], ["O", 0.3413, 0.6907, 0.9589], ["O", 0.3315, 0.1722, 0.9642], ["O", 0.3346, 0.6587, 0.6718], ["O", 0.1666, 0.3347, 0.6719], ["O", 0.6849, 0.356, 0.6742], ["O", 0.6512, 0.8606, 0.6728], ["O", 0.0013, 0.0011, 0.6715], ["O", 0.071, 0.8076, 0.7946], ["O", 0.7513, 0.1597, 0.8215], ["Zr", 0.9801, 0.8415, 0.9347], ["O", 0.5447, 0.8318, 0.8403], ["O", 0.9595, 0.9483, 0.7272], ["O", 0.0533, 0.7592, 0.7316], ["O", 0.312, 0.0205, 0.7249], ["O", 0.1555, 0.0071, 0.9113], ["O", 0.9882, 0.331, 0.8516], ["O", 0.1823, 0.8242, 0.6711], ["O", 0.0641, 0.8902, 0.8538], ["Zr", 0.0409, 0.0496, 0.8756], ["O", 0.6738, 0.6406, 0.8485], ["O", 0.0181, 0.4971, 0.6698], ["O", 0.2866, 0.1284, 0.6706], ["O", 0.2763, 0.5436, 0.8073], ["O", 0.4036, 0.84, 0.7644], ["O", 0.4989, 0.0123, 0.9618], ["O", 0.9899, 0.9869, 0.9641], ["O", 0.9978, 0.4943, 0.9599], ["La", 0.5045, 0.3645, 0.8519], ["O", 0.4872, 0.4936, 0.6755], ["O", 0.5974, 0.2818, 0.7519], ["Zr", 0.9896, 0.3017, 0.9341], ["Zr", 0.1295, 0.9353, 0.7004], ["O", 0.8628, 0.8419, 0.8978], ["O", 0.2448, 0.6998, 0.8736], ["La", 0.5382, 0.7197, 0.7854], ["La", 0.4151, 0.8565, 0.7062], ["O", 0.4759, 0.6543, 0.7291], ["O", 0.9703, 0.1643, 0.9013]]}, "structure_after_r2scan": {"lattice_angstrom": [[9.228, 5.328, 0.0], [-9.228, 5.328, 0.0], [0.0, 0.0, 43.232]], "sites_fractional": [["Si", 0.0032, 0.4988, 0.6324], ["Si", 0.1703, 0.8304, 0.6322], ["Si", 0.9993, 0.0007, 0.6329], ["Si", 0.1652, 0.3332, 0.6332], ["Si", 0.3331, 0.6654, 0.6334], ["Si", 0.3226, 0.1583, 0.633], ["Si", 0.497, 0.4973, 0.6362], ["Si", 0.6637, 0.8412, 0.6346], ["Si", 0.5014, 0.0081, 0.6344], ["Si", 0.6718, 0.3375, 0.6359], ["Si", 0.8398, 0.6677, 0.6348], ["Si", 0.8348, 0.1693, 0.6345], ["C", 0.1685, 0.6654, 0.6182], ["C", 0.3331, 0.9996, 0.6184], ["C", 0.1638, 0.1672, 0.6183], ["C", 0.3345, 0.4994, 0.6196], ["C", 0.4974, 0.8365, 0.6197], ["C", 0.4979, 0.3305, 0.6219], ["C", 0.6672, 0.6683, 0.6225], ["C", 0.8327, 0.0011, 0.6195], ["C", 0.6694, 0.1708, 0.62], ["C", 0.8351, 0.5012, 0.6194], ["C", 0.0028, 0.8343, 0.6195], ["C", 0.0002, 0.3321, 0.6184], ["Si", 0.1672, 0.6664, 0.5752], ["Si", 0.3335, 0.9998, 0.5753], ["Si", 0.1659, 0.1668, 0.5752], ["Si", 0.3336, 0.4997, 0.5759], ["Si", 0.4993, 0.8342, 0.576], ["Si", 0.4996, 0.3327, 0.5767], ["Si", 0.6666, 0.6668, 0.5769], ["Si", 0.8331, 0.0003, 0.5758], ["Si", 0.6673, 0.1677, 0.5762], ["Si", 0.8333, 0.4998, 0.5759], ["Si", 0.0004, 0.8332, 0.5757], ["Si", 0.9998, 0.3326, 0.5754], ["C", 0.1667, 0.5, 0.5612], ["C", 0.3333, 0.8333, 0.5612], ["C", 0.1667, 1.0, 0.5612], ["C", 0.3333, 0.3333, 0.5612], ["C", 0.5, 0.6667, 0.5612], ["C", 0.5, 0.1667, 0.5612], ["C", 0.6667, 0.5, 0.5612], ["C", 0.8333, 0.8333, 0.5612], ["C", 0.6667, 1.0, 0.5612], ["C", 0.8333, 0.3333, 0.5612], ["C", 0.0, 0.6667, 0.5612], ["C", 0.0, 0.1667, 0.5612], ["Si", 0.1667, 0.5, 0.5174], ["Si", 0.3333, 0.8333, 0.5174], ["Si", 0.1667, 1.0, 0.5174], ["Si", 0.3333, 0.3333, 0.5174], ["Si", 0.5, 0.6667, 0.5174], ["Si", 0.5, 0.1667, 0.5174], ["Si", 0.6667, 0.5, 0.5174], ["Si", 0.8333, 0.8333, 0.5174], ["Si", 0.6667, 1.0, 0.5174], ["Si", 0.8333, 0.3333, 0.5174], ["Si", 0.0, 0.6667, 0.5174], ["Si", 0.0, 0.1667, 0.5174], ["C", 0.1667, 0.6667, 0.5028], ["C", 0.3333, 0.0, 0.5028], ["C", 0.1667, 0.1667, 0.5028], ["C", 0.3333, 0.5, 0.5028], ["C", 0.5, 0.8333, 0.5028], ["C", 0.5, 0.3333, 0.5028], ["C", 0.6667, 0.6667, 0.5028], ["C", 0.8333, 0.0, 0.5028], ["C", 0.6667, 0.1667, 0.5028], ["C", 0.8333, 0.5, 0.5028], ["C", 0.0, 0.8333, 0.5028], ["C", 0.0, 0.3333, 0.5028], ["Si", 0.1667, 0.6667, 0.4591], ["Si", 0.3333, 0.0, 0.4591], ["Si", 0.1667, 0.1667, 0.4591], ["Si", 0.3333, 0.5, 0.4591], ["Si", 0.5, 0.8333, 0.4591], ["Si", 0.5, 0.3333, 0.4591], ["Si", 0.6667, 0.6667, 0.4591], ["Si", 0.8333, 0.0, 0.4591], ["Si", 0.6667, 0.1667, 0.4591], ["Si", 0.8333, 0.5, 0.4591], ["Si", 0.0, 0.8333, 0.4591], ["Si", 0.0, 0.3333, 0.4591], ["C", 1.0, 0.5, 0.4447], ["C", 0.1667, 0.8333, 0.4447], ["C", 0.0, 0.0, 0.4447], ["C", 0.1667, 0.3333, 0.4447], ["C", 0.3333, 0.6667, 0.4447], ["C", 0.3333, 0.1667, 0.4447], ["C", 0.5, 0.5, 0.4447], ["C", 0.6667, 0.8333, 0.4447], ["C", 0.5, 1.0, 0.4447], ["C", 0.6667, 0.3333, 0.4447], ["C", 0.8333, 0.6667, 0.4447], ["C", 0.8333, 0.1667, 0.4447], ["Si", 1.0, 0.5, 0.4009], ["Si", 0.1667, 0.8333, 0.4009], ["Si", 0.0, 0.0, 0.4009], ["Si", 0.1667, 0.3333, 0.4009], ["Si", 0.3333, 0.6667, 0.4009], ["Si", 0.3333, 0.1667, 0.4009], ["Si", 0.5, 0.5, 0.4009], ["Si", 0.6667, 0.8333, 0.4009], ["Si", 0.5, 1.0, 0.4009], ["Si", 0.6667, 0.3333, 0.4009], ["Si", 0.8333, 0.6667, 0.4009], ["Si", 0.8333, 0.1667, 0.4009], ["C", 0.1667, 0.6667, 0.3863], ["C", 0.3333, 0.0, 0.3863], ["C", 0.1667, 0.1667, 0.3863], ["C", 0.3333, 0.5, 0.3863], ["C", 0.5, 0.8333, 0.3863], ["C", 0.5, 0.3333, 0.3863], ["C", 0.6667, 0.6667, 0.3863], ["C", 0.8333, 0.0, 0.3863], ["C", 0.6667, 0.1667, 0.3863], ["C", 0.8333, 0.5, 0.3863], ["C", 0.0, 0.8333, 0.3863], ["C", 0.0, 0.3333, 0.3863], ["H", 0.1667, 0.6667, 0.3616], ["H", 0.3333, 0.0, 0.3616], ["H", 0.1667, 0.1667, 0.3616], ["H", 0.3333, 0.5, 0.3616], ["H", 0.5, 0.8333, 0.3616], ["H", 0.5, 0.3333, 0.3616], ["H", 0.6667, 0.6667, 0.3616], ["H", 0.8333, 0.0, 0.3616], ["H", 0.6667, 0.1667, 0.3616], ["H", 0.8333, 0.5, 0.3616], ["H", 0.0, 0.8333, 0.3616], ["H", 0.0, 0.3333, 0.3616], ["Si", 0.9987, 0.4969, 0.9985], ["Si", 0.1657, 0.8328, 0.9985], ["Si", 0.9975, 0.9983, 0.0011], ["Si", 0.1665, 0.332, 1.0], ["Si", 0.3339, 0.6683, 0.998], ["Si", 0.332, 0.168, 0.0014], ["Si", 0.5026, 0.5011, 0.9998], ["Si", 0.669, 0.8338, 0.0013], ["Si", 0.4995, 0.0027, 0.9998], ["Si", 0.6638, 0.3311, 0.0001], ["Si", 0.8314, 0.6621, 0.0002], ["Si", 0.8313, 0.1643, 0.0011], ["C", 0.1659, 0.6657, 0.0125], ["C", 0.3313, 0.9988, 0.014], ["C", 0.1648, 0.166, 0.0149], ["C", 0.3335, 0.5015, 0.0132], ["C", 0.4991, 0.8338, 0.0137], ["C", 0.4996, 0.3335, 0.015], ["C", 0.6684, 0.6668, 0.0148], ["C", 0.8332, 0.9999, 0.0156], ["C", 0.6652, 0.1661, 0.0147], ["C", 0.8332, 0.4973, 0.014], ["C", 0.9994, 0.8307, 0.0141], ["C", 0.0, 0.3332, 0.0143], ["Si", 0.1664, 0.6662, 0.0574], ["Si", 0.3327, 0.9993, 0.058], ["Si", 0.1661, 0.1666, 0.0584], ["Si", 0.3333, 0.5005, 0.0576], ["Si", 0.4994, 0.8331, 0.0579], ["Si", 0.5001, 0.3334, 0.0583], ["Si", 0.6672, 0.6666, 0.0583], ["Si", 0.8333, 0.9999, 0.0587], ["Si", 0.6661, 0.1664, 0.0583], ["Si", 0.8334, 0.4993, 0.058], ["Si", 1.0, 0.8325, 0.058], ["Si", 0.0001, 0.3336, 0.0581], ["C", 0.1667, 0.5, 0.0727], ["C", 0.3333, 0.8333, 0.0727], ["C", 0.1667, 1.0, 0.0727], ["C", 0.3333, 0.3333, 0.0727], ["C", 0.5, 0.6667, 0.0727], ["C", 0.5, 0.1667, 0.0727], ["C", 0.6667, 0.5, 0.0727], ["C", 0.8333, 0.8333, 0.0727], ["C", 0.6667, 1.0, 0.0727], ["C", 0.8333, 0.3333, 0.0727], ["C", 0.0, 0.6667, 0.0727], ["C", 0.0, 0.1667, 0.0727], ["Si", 0.1667, 0.5, 0.1165], ["Si", 0.3333, 0.8333, 0.1165], ["Si", 0.1667, 1.0, 0.1165], ["Si", 0.3333, 0.3333, 0.1165], ["Si", 0.5, 0.6667, 0.1165], ["Si", 0.5, 0.1667, 0.1165], ["Si", 0.6667, 0.5, 0.1165], ["Si", 0.8333, 0.8333, 0.1165], ["Si", 0.6667, 1.0, 0.1165], ["Si", 0.8333, 0.3333, 0.1165], ["Si", 0.0, 0.6667, 0.1165], ["Si", 0.0, 0.1667, 0.1165], ["C", 0.1667, 0.6667, 0.1311], ["C", 0.3333, 0.0, 0.1311], ["C", 0.1667, 0.1667, 0.1311], ["C", 0.3333, 0.5, 0.1311], ["C", 0.5, 0.8333, 0.1311], ["C", 0.5, 0.3333, 0.1311], ["C", 0.6667, 0.6667, 0.1311], ["C", 0.8333, 0.0, 0.1311], ["C", 0.6667, 0.1667, 0.1311], ["C", 0.8333, 0.5, 0.1311], ["C", 0.0, 0.8333, 0.1311], ["C", 0.0, 0.3333, 0.1311], ["Si", 0.1667, 0.6667, 0.1747], ["Si", 0.3333, 0.0, 0.1747], ["Si", 0.1667, 0.1667, 0.1747], ["Si", 0.3333, 0.5, 0.1747], ["Si", 0.5, 0.8333, 0.1747], ["Si", 0.5, 0.3333, 0.1747], ["Si", 0.6667, 0.6667, 0.1747], ["Si", 0.8333, 0.0, 0.1747], ["Si", 0.6667, 0.1667, 0.1747], ["Si", 0.8333, 0.5, 0.1747], ["Si", 0.0, 0.8333, 0.1747], ["Si", 0.0, 0.3333, 0.1747], ["C", 1.0, 0.5, 0.1892], ["C", 0.1667, 0.8333, 0.1892], ["C", 0.0, 0.0, 0.1892], ["C", 0.1667, 0.3333, 0.1892], ["C", 0.3333, 0.6667, 0.1892], ["C", 0.3333, 0.1667, 0.1892], ["C", 0.5, 0.5, 0.1892], ["C", 0.6667, 0.8333, 0.1892], ["C", 0.5, 1.0, 0.1892], ["C", 0.6667, 0.3333, 0.1892], ["C", 0.8333, 0.6667, 0.1892], ["C", 0.8333, 0.1667, 0.1892], ["Si", 1.0, 0.5, 0.233], ["Si", 0.1667, 0.8333, 0.233], ["Si", 0.0, 0.0, 0.233], ["Si", 0.1667, 0.3333, 0.233], ["Si", 0.3333, 0.6667, 0.233], ["Si", 0.3333, 0.1667, 0.233], ["Si", 0.5, 0.5, 0.233], ["Si", 0.6667, 0.8333, 0.233], ["Si", 0.5, 1.0, 0.233], ["Si", 0.6667, 0.3333, 0.233], ["Si", 0.8333, 0.6667, 0.233], ["Si", 0.8333, 0.1667, 0.233], ["C", 0.1667, 0.6667, 0.2475], ["C", 0.3333, 0.0, 0.2475], ["C", 0.1667, 0.1667, 0.2475], ["C", 0.3333, 0.5, 0.2475], ["C", 0.5, 0.8333, 0.2475], ["C", 0.5, 0.3333, 0.2475], ["C", 0.6667, 0.6667, 0.2475], ["C", 0.8333, 0.0, 0.2475], ["C", 0.6667, 0.1667, 0.2475], ["C", 0.8333, 0.5, 0.2475], ["C", 0.0, 0.8333, 0.2475], ["C", 0.0, 0.3333, 0.2475], ["H", 0.1667, 0.6667, 0.2723], ["H", 0.3333, 0.0, 0.2723], ["H", 0.1667, 0.1667, 0.2723], ["H", 0.3333, 0.5, 0.2723], ["H", 0.5, 0.8333, 0.2723], ["H", 0.5, 0.3333, 0.2723], ["H", 0.6667, 0.6667, 0.2723], ["H", 0.8333, 0.0, 0.2723], ["H", 0.6667, 0.1667, 0.2723], ["H", 0.8333, 0.5, 0.2723], ["H", 0.0, 0.8333, 0.2723], ["H", 0.0, 0.3333, 0.2723], ["Zr", 0.3539, 0.0705, 0.9286], ["O", 0.0583, 0.0332, 0.7861], ["O", 0.2669, 0.3103, 0.7293], ["O", 0.4158, 0.238, 0.9022], ["Zr", 0.1949, 0.4942, 0.8531], ["O", 0.7896, 0.8133, 0.7924], ["Zr", 0.5447, 0.8633, 0.935], ["O", 0.5115, 0.4711, 0.7891], ["O", 0.6635, 0.3323, 0.9622], ["Zr", 0.4299, 0.8958, 0.8628], ["O", 0.5692, 0.1152, 0.8645], ["O", 0.499, 0.0273, 0.672], ["O", 0.8562, 0.6712, 0.673], ["O", 0.3767, 0.1704, 0.8033], ["O", 0.1614, 0.8315, 0.9594], ["O", 0.8436, 0.991, 0.8499], ["Zr", 0.7846, 0.1555, 0.8706], ["La", 0.5265, 0.0613, 0.7871], ["O", 0.1578, 0.5221, 0.7281], ["La", 0.1662, 0.6544, 0.7759], ["O", 0.7009, 0.4777, 0.893], ["O", 0.6578, 0.967, 0.8966], ["O", 0.8953, 0.4632, 0.7685], ["O", 0.99, 0.2481, 0.7839], ["La", 0.2505, 0.302, 0.7839], ["O", 0.7638, 0.6189, 0.7462], ["O", 0.3334, 0.9146, 0.8256], ["O", 0.0432, 0.5518, 0.8263], ["Zr", 0.8575, 0.0355, 0.8], ["Zr", 0.1866, 0.6693, 0.9217], ["O", 0.7295, 0.4023, 0.8197], ["O", 0.834, 0.3131, 0.9066], ["O", 0.5128, 0.5074, 0.9628], ["O", 0.1566, 0.4729, 0.9095], ["O", 0.1778, 0.1547, 0.8432], ["O", 0.3658, 0.8856, 0.911], ["Zr", 0.1874, 0.99, 0.8173], ["La", 0.694, 0.7127, 0.7011], ["O", 0.8442, 0.1738, 0.6723], ["Zr", 0.9432, 0.8181, 0.7635], ["O", 0.5124, 0.6939, 0.9061], ["La", 0.4703, 0.2515, 0.704], ["Zr", 0.6811, 0.449, 0.7765], ["O", 0.9933, 0.655, 0.9108], ["O", 0.8369, 0.6526, 0.9615], ["O", 0.6974, 0.9831, 0.7709], ["Zr", 0.6681, 0.7803, 0.8719], ["O", 0.8335, 0.1639, 0.9636], ["Zr", 0.9039, 0.358, 0.8076], ["La", 0.8997, 0.6342, 0.8557], ["O", 0.344, 0.4422, 0.8658], ["Zr", 0.302, 0.4924, 0.7048], ["O", 0.1622, 0.3289, 0.9618], ["La", 0.3689, 0.4332, 0.9227], ["La", 0.9119, 0.5168, 0.709], ["Zr", 0.7948, 0.463, 0.9296], ["O", 0.6718, 0.8402, 0.9636], ["La", 0.9854, 0.1661, 0.7068], ["O", 0.3381, 0.6841, 0.9587], ["O", 0.3294, 0.171, 0.9637], ["O", 0.3342, 0.6565, 0.6716], ["O", 0.1666, 0.3331, 0.6715], ["O", 0.6818, 0.3534, 0.674], ["O", 0.6531, 0.8575, 0.6722], ["O", 0.0024, 0.0011, 0.671], ["O", 0.0675, 0.7932, 0.7944], ["O", 0.7529, 0.148, 0.8208], ["Zr", 0.975, 0.8346, 0.935], ["O", 0.5398, 0.8178, 0.8399], ["O", 0.9535, 0.9383, 0.7265], ["O", 0.0587, 0.7565, 0.7308], ["O", 0.3119, 0.0179, 0.7241], ["O", 0.1497, 0.9949, 0.9107], ["O", 0.9871, 0.3158, 0.851], ["O", 0.1798, 0.8235, 0.6705], ["O", 0.0559, 0.8773, 0.8531], ["Zr", 0.0359, 0.0374, 0.8753], ["O", 0.6731, 0.6302, 0.8475], ["O", 0.0161, 0.4967, 0.6693], ["O", 0.2876, 0.1276, 0.6703], ["O", 0.2724, 0.5269, 0.8072], ["O", 0.4001, 0.8344, 0.7645], ["O", 0.4953, 0.0052, 0.9614], ["O", 0.9886, 0.9847, 0.9635], ["O", 0.9973, 0.4894, 0.9593], ["La", 0.5047, 0.3492, 0.8526], ["O", 0.4879, 0.4927, 0.6752], ["O", 0.5995, 0.2726, 0.7517], ["Zr", 0.9861, 0.2908, 0.9339], ["Zr", 0.1291, 0.9343, 0.6997], ["O", 0.8575, 0.8305, 0.8978], ["O", 0.2417, 0.6871, 0.8735], ["La", 0.5338, 0.7074, 0.7863], ["La", 0.4058, 0.8499, 0.7067], ["O", 0.4768, 0.6516, 0.729], ["O", 0.9672, 0.1531, 0.9013]]}, "definitions": "The barrier for holes is the channel's valence edge less the insulator's, and that for electrons is the insulator's conduction edge less the channel's. By our own rule, the glass's valence edge passes over one filled level for every 20 anions, which in oxides usually puts it 0.2 to 0.7 eV under the highest, and with nitrogen can put it further. Its conduction edge passes over up to as many empty levels that are spread over fewer than ten atoms.", "run_times": ["r²SCAN and HSE06 on the channel's crystal (8 atoms): 8 s on 16 vCPUs (Intel Xeon).", "melt, quench and vibrations of the glass with PET-MAD, 6 runs (98 atoms): 708 to 824 s each on 4 vCPUs (Intel Xeon).", "r²SCAN relaxation of the glass in the DFT code, 6 runs (98 atoms): 171 to 575 s each on 16 vCPUs (AMD EPYC, Intel Xeon).", "levels of the glass in the DFT code, once with HSE06 and twice with dielectric-dependent PBE0, 6 runs (98 atoms): 228 to 655 s each on 16 vCPUs (AMD EPYC, Intel Xeon).", "melt and quench of the insulator on the channel with PET-MAD, 10 runs (264 atoms): 889 to 1,684 s each on 16 vCPUs (AMD EPYC, Intel Xeon).", "r²SCAN relaxation of the stack in the DFT code, 10 runs (360 atoms): 170 to 428 s each on 16 vCPUs (AMD EPYC, Intel Xeon)."]}